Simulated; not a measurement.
{"formula": "AgAlS2", "space_group": "I-42d", "property": "core-level binding energy in X-ray photoemission", "of": {"line": "Ag 3d5/2"}, "method": {"name": "HSE06 without the valence electrons' spin–orbit coupling, with a core electron taken out of one atom in a supercell of 64 atoms, and the valence electrons relaxed (ΔSCF)", "program": "dft", "known_error": "In our tests without moments, this calculation in HSE06 put 15 measured lines of elements past Ti too low by 0.4 to 2.8 eV, so only differences between one element's crystals should be set against measurements."}, "notes": ["The hole leaves the supercell charged. The DFT code adds 0.36 eV for its periodic images, with the electrons' permittivity of 5.0 to 5.4 that it gives in r²SCAN.", "Counted from the valence band's top, an energy tells as much of that top as of the atom's charge, and a spectrum that is counted from the Fermi level would lie higher.", "The energies are the calculation's own, with no measured line to set their scale. In the supercell, the DFT code's search for a lower state of the electrons was off. Satellites, vibrations and surfaces are left out.", "The remaining notes are on the crystal's structure and ground state.", "r²SCAN puts Cu's and Ag's filled d levels too high, so such a compound's gap is typically 0.6 to 1.1 eV too narrow, and can close."], "values": {"binding_energy_from_the_valence_band_top_eV": 364.63, "counted_from": "the valence band's top"}, "structure": {"cell": {"a": 5.732, "c": 10.34}, "sites": [["Ag", "4a", 0, 0, 0], ["Al", "4b", 0, 0, 0.5], ["S", "8d", 0.2953, 0.25, 0.125]], "relaxed_in": "r²SCAN", "starting_structure": "a measured one from the Crystallography Open Database"}, "ground_state": {"method": "r²SCAN", "program": "dft", "energy_above_hull_meV_per_atom": 0, "magnetic_order": "none"}, "notes_on_the_results": {"notes": ["The same calculation in plain r²SCAN gives 367.36 eV. Part of that difference is the core's own, and alike in all of the element's crystals."]}, "run_times": {"this_property": ["HSE06 single point (8 atoms, 32 k-points): 11 s on 16 vCPUs (AMD EPYC).", "r²SCAN DFPT permittivity and Born charges with their ground state (8 atoms, 5×5×5 k-mesh, 5×5×5 k-mesh for the density and further k-points of its own for the field's response): 10 s on 16 vCPUs (AMD EPYC).", "pydefect, image-charge correction: 2 s on 4 vCPUs (AMD EPYC).", "HSE06 ΔSCF core-level binding energy from a ground state and a spin-polarised core-hole run (64 atoms, 4 k-points): 24 min on 32 vCPUs (AMD EPYC).", "r²SCAN single point (8 atoms, 32 k-points): 4 s on 4 vCPUs (AMD EPYC).", "r²SCAN ΔSCF core-level binding energy from a ground state and a spin-polarised core-hole run (64 atoms, 4 k-points): 61 s on 16 vCPUs (AMD EPYC).", "Together these used 13 vCPU-hours."]}}